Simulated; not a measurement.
{"formula": "Ni6GaGe", "space_group": "Fm-3m", "property": "relaxed structure and formation energy", "method": {"name": "r²SCAN", "program": "dft", "known_error": "On magnetic metals in our tests, it missed measured formation enthalpies by 0.08 eV per atom and volumes by 2% on average. Its competing phases and elements may have used any of our builds. Put on one zero, their energies agreed within 0.13 meV per atom in nine of ten, but about one magnetic run in fifty ended in another state."}, "notes": ["A learned potential took the relaxation's first steps, and DFT finished it. No distortion of lower symmetry was looked for, except any that an order of spins or orbitals brings, so the crystal may be unstable against one.", "The hull is built from a list of measured and predicted phases of these elements, in the same method. Most of those were relaxed by a learned potential and then loosely by DFT, which in a few left the potential's cell as it was.", "In our tests the cohesive energies of 22 transition metals missed by 0.4 eV per atom on average, and a compound carries its elements' errors in proportion.", "The states at the Fermi level are averaged over about 0.1 eV.", "The formation energy is relative to ferromagnetic fcc Ni, α-Ga and diamond Ge."], "caution": "Some of these results are doubtful; see the notes after them.", "values": {"formation_energy_eV_per_atom": -0.261, "energy_above_hull_meV_per_atom": 1, "cohesive_energy_eV_per_atom": 4.59, "band_gap_eV": 0.0, "states_at_fermi_level_per_eV_per_atom": 0.63, "unenhanced_sommerfeld_coefficient_mJ_per_K2_per_mol_of_atoms": 1.48, "density_g_per_cm3": 9.29, "volume_Å3_per_atom": 11.05, "magnetic_order": "ferromagnetic", "kind_of_order_is_decided_in_this_method": true, "net_moment_μB_per_formula_unit": 1.28, "dimensions_of_bonding": 3, "is_polar": false, "nearest_neighbours_Å": {"Ni–Ga": 2.5, "Ni–Ge": 2.5, "Ni–Ni": 2.5}, "neighbours": {"Ni": "8 Ni at 2.50 Å, 2 Ga at 2.50 Å and 2 Ge at 2.50 Å [cuboctahedron]", "Ga": "12 Ni at 2.50 Å [cuboctahedron]", "Ge": "12 Ni at 2.50 Å [cuboctahedron]"}, "shortest_distances_of_other_pairs_Å": {"Ga–Ge": 3.54}, "lowest_mixture_of_other_formulas": [{"formula": "Ni9GaGe2", "space_group": "P4/mmm", "share_of_atoms": 0.5, "formation_energy_eV_per_atom": -0.257, "structure_is_from": "Alexandria"}, {"formula": "Ni9Ga2Ge", "space_group": "P4/mmm", "share_of_atoms": 0.5, "formation_energy_eV_per_atom": -0.268, "structure_is_from": "Alexandria"}], "energy_above_that_mixture_meV_per_atom": 1}, "structure": {"cell": {"a": 7.07}, "sites": [["Ni", "24d", 0, 0.25, 0.25], ["Ga", "4a", 0, 0, 0], ["Ge", "4b", 0.5, 0.5, 0.5]], "relaxed_in": "r²SCAN", "before_relaxation": {"source": "a guess, made by putting other elements into another crystal's structure, and relaxing or resizing it with learned potentials", "space_group": "Fm-3m", "cell": {"a": 7.067}, "sites": [["Ni", "24d", 0, 0.25, 0.25], ["Ga", "4a", 0, 0, 0], ["Ge", "4b", 0.5, 0.5, 0.5]]}}, "notes_on_the_results": {"notes": ["Another structure of this formula, one from the Materials Project in space group P4/mmm, lies 2 meV per atom below the crystal, which counts as a tie, and has nearly the same volume.", "The relaxed crystal is itself among the listed phases, one built by analogy with a form of Pt₆GaGe.", "DFT often gives a metal weak moments that the real one lacks, so this one's may not be real."]}, "run_times": {"relaxation_and_ground_state": ["The learned potential PET-OMat, first guess at the structure, which DFT may not use (8 atoms): 7 s on 4 vCPUs (Intel Xeon).", "r²SCAN single point, 8 runs: from 6 s (8 atoms, 8×8×8 k-mesh, light settings) to 46 s (16 atoms, 256 k-points, spin-polarised, light settings) on 4 vCPUs (Intel Xeon), summing to 3.0 min.", "r²SCAN single point, 3 runs (16 atoms, spin-polarised): from 9 s (256 k-points, light settings) to 35 s (512 k-points) on 16 vCPUs, summing to 73 s.", "r²SCAN relaxation (8 atoms, 432 k-points, spin-polarised, 5 steps): 36 s on 4 vCPUs (Intel Xeon).", "r²SCAN relaxation (16 atoms, 512 k-points, spin-polarised, 5 steps): 92 s on 16 vCPUs (Intel Xeon).", "r²SCAN single point with band energies (8 atoms, 1,024 k-points, bands at 96 k-points, spin-polarised): 38 s on 4 vCPUs (Intel Xeon).", "Together these used 61 vCPU-minutes."]}}